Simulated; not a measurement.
{"material": "ZrO2 with Mg on 6.25% of the cation sites and compensating vacancies on 3.12% of the O sites, as a (001) film at -2% biaxial strain", "wanted": "its permittivity, stiffness and piezoelectric constants", "series": ["ZrO2 with n Mg on cation sites and n anion vacancies, in a cell of 32 formula units, as a (001) film at -2% strain: the number n changes", "Fluorite oxides with 2 Mg on cation sites and 2 anion vacancies, in a cell of 32 formula units, as a (001) film at -2% strain: the host changes", "ZrO2 with 2 X on cation sites and 2 anion vacancies, in a cell of 32 formula units, as a (001) film at -2% strain: the element X changes", "ZrO2 with 2 Mg on cation sites and 2 anion vacancies, in a cell of 32 formula units, as a (001) film: the strain changes"], "method": "Plane-wave PAW DFT in our DFT code, at 0 K, in a neutral periodic cell of 32 formula units, Zr30Mg2O62, with a smooth cutoff centred at 570 eV (510 in HSE06). Structures were searched with the learned potential PET-MAD, and relaxed on the forces of r²SCAN+rVV10. The cations are in one fixed quasi-random arrangement. Vacancies and guest anions are on the lowest sites that a search of each stress-free phase found. The search for the tetragonal phase leans against forms in which Hf and Zr lose their eighth bond, so such a form can lie lower. The film is a bulk cell with no surfaces, whose plane is held at this strain from the same composition's stress-free polar phase (positive is tensile). It can stretch and shear out of that plane. The other phases are clamped to that plane, each in the lowest of the orientations that fit it best. One that wasn't found may last in an orientation that fits less well. Values in r²SCAN, PBEsol and LDA are each relaxed again in that functional, on its own lattice. Gaps are between the last filled and the first empty level on four k-points that include Γ, after a search for lower electronic states, and HSE06's are on the r²SCAN+rVV10 structures. Optical permittivities and Born charges are by perturbation theory, on k-points that our DFT code refines. The ions' harmonic response, the stiffness and the Berry phases are by finite differences on the k-point (¼, ¼, ¼).", "definitions": "Permittivities are relative and at fixed strain, stiffnesses are at fixed field, and piezoelectric constants are the proper ones. All are those of one domain, with no part from moving walls, hopping defects or a change of phase. Axes 1, 2 and 3 are x, y and z, which lie along or near each cell's a, b and c. In the polar phase a is the long axis, and c points along the polarisation as counted from the fluorite structure. The tetragonal phase has a cell like the fluorite's, and its fourfold axis is that of its largest shift, which is usually a. d33f is along the normal of the film, with the plane across it clamped. A mean is a third of the trace. Stiffnesses are the slopes of the stress in the strained state, and C13 is that of σ3. The effective polar frequency is that at which one vibration with all the Born charges' strength would give the ions' part of the permittivity. The shifts are means along axis 3, for a field or a strain along it, and linearity is tested only there. Coordinations are Hoppe's effective ones.", "known_errors": ["Mean errors of r²SCAN+rVV10 against measurements at room temperature, with marks that were set beforehand: monoclinic and polar fluorites' static permittivity, 17% on 4 values (mark 25%); bulk yttria-stabilised zirconia's static permittivity, 21% on 4 values (mark 20%) and 44% on 1 change with doping, which misses; doped tetragonal and cubic films' static permittivity, 41% on 6 values (mark 25%), which misses; yttria-stabilised zirconia's optical permittivity, 9% on 1 value (mark 10%).", "For HfO2 and its alloys alone, the sizes were off by these amounts: static permittivity −31 to +145% (8 values).", "For ZrO2 and its alloys alone, the sizes were off by these amounts: static permittivity −11 to +27% (6 values); optical permittivity +9% (1 value).", "Laboratories differ by up to about half on these permittivities. Stiffnesses, piezoelectric constants, strained films and uncompensated vacancies weren't checked against measurements.", "Against denser k-meshes, in one or two doped cells, the semilocal permittivities, stiffnesses and e33 moved by 0.2% at most, and the shears' e by under 2%, but the one k-point splits tetragonal HfO2's two equal principal values by up to 6%.", "In 16 polar cells VASP, along our DFT code's patterns of shifts, differed on average by 2.9% in the ions' part of ε33, 3.7% in e33 and 0.6% in C33.", "In 3 doped hafnias, the standard deviation between two or three quasi-random arrangements was 0 to 2% in the monoclinic phase's mean static permittivity, 1 to 5% in the polar one's, 18 to 39% in the tetragonal one's and 7 to 43% in e33.", "In 5 doped zirconias, the standard deviation between two or three quasi-random arrangements was 0 to 1% in the monoclinic phase's mean static permittivity, 1 to 10% in the polar one's, 2 to 7% in the tetragonal one's and 3 to 32% in e33."], "phases": {"polar orthorhombic (Pca2₁)": {"not_found": "It distorted past our own limits for counting it as that phase, or changed its variant. It ended 0.30 Å rms from the pure polar phase, with 3 atoms over 0.7 Å from its sites, and 36% of the way to the tetragonal phase."}, "tetragonal (P4₂/nmc)": {"orientation": "It has its fourfold axis along the film's normal.", "mean_static_permittivity": {"r²SCAN+rVV10": 40.1, "r²SCAN": 42.7, "PBEsol": 43.2}, "static_permittivity_normal_to_the_film": {"r²SCAN+rVV10": 20.4, "r²SCAN": 20.4, "PBEsol": 21.9}, "static_permittivity's_principal_values": {"r²SCAN+rVV10": [20.3, 42.8, 57.2], "r²SCAN": [20.4, 44.8, 62.9], "PBEsol": [21.8, 46.5, 61.2]}, "mean_optical_permittivity": {"r²SCAN+rVV10": 4.95, "r²SCAN": 4.92, "PBEsol": 5.4}, "gap_eV": {"r²SCAN+rVV10": 4.43, "r²SCAN": 4.46, "PBEsol": 3.92, "HSE06": 5.56}, "lattice_constants_A": {"r²SCAN+rVV10": [5.134, 4.966, 5.181], "r²SCAN": [5.152, 4.976, 5.204], "PBEsol": [5.123, 4.955, 5.163]}, "share_of_Hf_and_Zr_with_eight_bonds_of_those_that_vacancies_allow": {"r²SCAN+rVV10": 1.0, "r²SCAN": 0.98, "PBEsol": 1.0}, "no_value": {"LDA": "Its stress-free polar phase wasn't found, so the film has no plane."}, "what_explains_them_in_r²SCAN+rVV10": {"angles_deg": [89.6, 90.3, 90.0], "volume_per_cation_site_A3": 33.02, "density_g_per_cm3": 5.936, "by_element": {"Mg": {"coordination": 5.0, "bond_A": 2.063, "bader_charge_e": 1.77, "mean_born_charge_e": 2.27, "shift_against_O_pm_per_MV_per_cm": 0.75}, "Zr": {"coordination": 6.7, "bond_A": 2.147, "bader_charge_e": 2.69, "mean_born_charge_e": 5.36, "shift_against_O_pm_per_MV_per_cm": 0.59}, "O": {"coordination": 3.4, "bond_A": 2.144, "bader_charge_e": -1.36, "mean_born_charge_e": -2.67}}, "mean_stress_in_the_plane_GPa": -3.0, "anions'_mean_tetragonal_shift_along_a_b_c_A": [0.0, 0.02, 0.23], "vacancies'_and_guest_anions'_sites": [{"what": "anion vacancy", "bonded_sites": ["Mg", "Zr", "Zr", "Zr"], "nearest_dopant_A": 2.1, "nearest_vacancy_A": 5.6}, {"what": "anion vacancy", "bonded_sites": ["Mg", "Zr", "Zr", "Zr"], "nearest_dopant_A": 2.1, "nearest_vacancy_A": 5.6}], "effective_polar_frequency_per_cm": 228, "ions'_part_of_the_permittivity_33": {"linear": 15.6, "between fields of ±1 MV/cm": 15.7}}}, "monoclinic (P2₁/c)": {"orientation": "It has its long axis (when stress-free) along the film's normal and its twofold axis in the film's plane.", "mean_static_permittivity": {"r²SCAN+rVV10": 18.2, "r²SCAN": 18.3, "PBEsol": 18.7}, "static_permittivity_normal_to_the_film": {"r²SCAN+rVV10": 16.1, "r²SCAN": 16.2, "PBEsol": 16.5}, "static_permittivity's_principal_values": {"r²SCAN+rVV10": [16.0, 19.0, 19.6], "r²SCAN": [16.1, 19.3, 19.6], "PBEsol": [16.4, 19.6, 20.1]}, "mean_optical_permittivity": {"r²SCAN+rVV10": 4.74, "r²SCAN": 4.72, "PBEsol": 5.15}, "gap_eV": {"r²SCAN+rVV10": 4.17, "r²SCAN": 4.21, "PBEsol": 3.7, "HSE06": 5.29}, "lattice_constants_A": {"r²SCAN+rVV10": [5.134, 4.966, 5.383], "r²SCAN": [5.152, 4.976, 5.399], "PBEsol": [5.123, 4.955, 5.378]}, "no_value": {"LDA": "Its stress-free polar phase wasn't found, so the film has no plane."}, "what_explains_them_in_r²SCAN+rVV10": {"angles_deg": [97.8, 89.8, 90.0], "volume_per_cation_site_A3": 33.99, "density_g_per_cm3": 5.766, "by_element": {"Mg": {"coordination": 5.8, "bond_A": 2.093, "bader_charge_e": 1.76, "mean_born_charge_e": 2.25, "shift_against_O_pm_per_MV_per_cm": 0.53}, "Zr": {"coordination": 6.5, "bond_A": 2.116, "bader_charge_e": 2.67, "mean_born_charge_e": 5.23, "shift_against_O_pm_per_MV_per_cm": 0.45}, "O": {"coordination": 3.4, "bond_A": 2.116, "bader_charge_e": -1.35, "mean_born_charge_e": -2.6}}, "mean_stress_in_the_plane_GPa": -8.6, "vacancies'_and_guest_anions'_sites": [{"what": "anion vacancy", "bonded_sites": ["Mg", "Zr", "Zr"], "nearest_dopant_A": 2.0, "nearest_vacancy_A": 6.0}, {"what": "anion vacancy", "bonded_sites": ["Mg", "Zr", "Zr"], "nearest_dopant_A": 2.0, "nearest_vacancy_A": 6.0}], "effective_polar_frequency_per_cm": 363, "ions'_part_of_the_permittivity_33": {"linear": 11.5, "between fields of ±1 MV/cm": 11.5}}}}, "changes": {"from": "ZrO2 with Mg on 6.25% of the cation sites and compensating vacancies on 3.12% of the O sites, as a (001) film at 0% biaxial strain", "the monoclinic phase's static permittivity normal to the film, with its long axis (when stress-free) along the film's normal and its twofold axis in the film's plane": {"r²SCAN+rVV10": -0.1, "r²SCAN": -0.4, "PBEsol": -0.3, "methods_agree_on_the_sign": "too close to tell"}}, "r²SCAN+rVV10_structure_of_the_tetragonal_phase": {"cell_A": [[10.268, 0.0, 0.0], [0.0, 9.932, 0.0], [-0.052, 0.077, 10.361]], "fractional_positions": {"Mg": "0.9818 0.0112 0.9991; 0.5150 0.2349 0.2493", "Zr": "0.9940 0.4993 0.0020; 0.2320 0.2296 0.9864; 0.2676 0.7275 0.9883; 0.4947 0.0063 0.0099; 0.5139 0.4982 0.9912; 0.7447 0.2456 0.0015; 0.7612 0.7611 0.9934; 0.0021 0.2398 0.2386; 0.9830 0.7479 0.2572; 0.2648 0.0166 0.2620; 0.2292 0.5187 0.2601; 0.5028 0.7469 0.2464; 0.7521 0.0006 0.2469; 0.7356 0.4851 0.2550; 0.0010 0.0016 0.4891; 0.9903 0.4919 0.4981; 0.2563 0.2511 0.5017; 0.2540 0.7499 0.5014; 0.5011 0.0066 0.5015; 0.4957 0.4922 0.4987; 0.7403 0.2503 0.5051; 0.7439 0.7443 0.4985; 0.9957 0.2395 0.7469; 0.0012 0.7540 0.7498; 0.2405 0.9951 0.7467; 0.2429 0.4963 0.7470; 0.4958 0.2445 0.7593; 0.5065 0.7542 0.7504; 0.7566 0.9958 0.7433; 0.7530 0.5019 0.7499", "O": "0.1237 0.1063 0.1355; 0.1424 0.3801 0.1031; 0.1295 0.6661 0.1424; 0.3731 0.1399 0.1129; 0.3673 0.5801 0.1061; 0.3544 0.8661 0.1454; 0.6258 0.1148 0.1470; 0.6140 0.3675 0.1079; 0.6196 0.6184 0.1462; 0.6209 0.8675 0.0982; 0.8711 0.1313 0.1014; 0.8759 0.3786 0.1502; 0.8772 0.6278 0.1022; 0.8828 0.8786 0.1405; 0.1352 0.1322 0.3899; 0.0995 0.3862 0.3450; 0.1155 0.6301 0.3978; 0.1179 0.8853 0.3317; 0.3886 0.1388 0.3649; 0.3501 0.3959 0.3885; 0.3616 0.6450 0.3493; 0.3687 0.8894 0.4022; 0.6445 0.1079 0.4032; 0.6112 0.3658 0.3605; 0.6141 0.6201 0.3954; 0.6229 0.8676 0.3469; 0.8892 0.1163 0.3459; 0.8592 0.3714 0.4004; 0.8621 0.6188 0.3533; 0.8721 0.8689 0.3966; 0.1240 0.1241 0.6379; 0.1251 0.3769 0.5973; 0.1248 0.6264 0.6489; 0.1237 0.8761 0.5983; 0.3728 0.1221 0.6105; 0.3731 0.3701 0.6501; 0.3720 0.6197 0.5995; 0.3717 0.8692 0.6512; 0.6208 0.1239 0.6521; 0.6198 0.3736 0.6079; 0.6247 0.6227 0.6456; 0.6230 0.8722 0.5998; 0.8760 0.1223 0.5963; 0.8738 0.3740 0.6486; 0.8722 0.6235 0.6029; 0.8770 0.8725 0.6405; 0.1082 0.1074 0.8835; 0.1281 0.3568 0.8463; 0.1352 0.6012 0.8991; 0.1467 0.8503 0.8599; 0.3616 0.1139 0.8586; 0.3789 0.3609 0.9167; 0.3813 0.6160 0.8507; 0.3974 0.8599 0.9035; 0.6076 0.1298 0.9026; 0.6247 0.3773 0.8519; 0.6348 0.6274 0.8951; 0.6376 0.8747 0.8481; 0.8523 0.1383 0.8453; 0.8739 0.3786 0.9015; 0.8827 0.6261 0.8531; 0.8856 0.8803 0.8879"}}, "run_times": ["one phase's search with PET-MAD, and its r²SCAN+rVV10 relaxations in our DFT code, 6 runs (94 atoms): 990 to 5,888 s each on 4 vCPUs (AMD EPYC).", "one phase's r²SCAN+rVV10 relaxations in our DFT code as a clamped film, with starts and steps from PET-MAD, 3 runs (94 atoms): 151 to 404 s each on 8 vCPUs (AMD EPYC, Intel Xeon).", "r²SCAN+rVV10 relaxations and responses to fields and strains, for 2 phases, in our DFT code (94 atoms): 1,225 s on 16 vCPUs (AMD EPYC).", "the phases relaxed again in r²SCAN, in our DFT code, with steps from PET-MAD (94 atoms): 307 s on 8 vCPUs (Intel Xeon).", "r²SCAN relaxations and responses to fields and strains, for 2 phases, in our DFT code (94 atoms): 957 s on 16 vCPUs (AMD EPYC).", "the phases relaxed again in PBEsol, in our DFT code, with steps from PET-MAD (94 atoms): 229 s on 8 vCPUs (Intel Xeon).", "PBEsol relaxations and responses to fields and strains, for 2 phases, in our DFT code (94 atoms): 472 s on 16 vCPUs (AMD EPYC).", "the phases relaxed again in LDA, in our DFT code, with steps from PET-MAD (94 atoms): 121 s on 8 vCPUs (Intel Xeon).", "HSE06 single points in our DFT code, with a search for lower electronic states (94 atoms): 17 s on one H100."]}